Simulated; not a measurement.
{"formula": "MnSeO3", "space_group": "P2_1/c", "property": "altermagnetism and spin splitting", "method": {"name": "r²SCAN+U (U = 1.7 eV on Mn)", "program": "dft", "known_error": "Its classing of a given order agreed with a second analysis for all 137 antiferromagnets in our tests, so it is as sure as the calculated order and structure."}, "notes": ["These values belong to the calculated collinear order, which may well not be the real one, and another order would have others.", "The remaining notes are on the crystal's structure and ground state.", "A real form can lie above another if it is made at high pressure or temperature. DFT can also misrank two forms, as r²SCAN puts rutile above anatase, and hcp Co above bcc.", "In our tests on oxides, the gap in r²SCAN with a U missed measured ones by 0.5 eV on average, and was about as often too wide as too narrow.", "r²SCAN+U can choose the wrong magnetic order, or give one to a crystal that really has none."], "caution": "The crystal's structure or ground state is in some doubt; see the notes after the results.", "values": {"is_altermagnet": false, "largest_spin_moment_within_a_sphere_μB": 4.19, "best_other_order_less_best_altermagnet_meV_per_magnetic_atom": -1.4}, "measured": ["Measured on SeMnO3 (perovskite, Pnma): ordered moment 4.64 μB (for Mn, 2.6 K, neutron powder diffraction).", "Measured on MnSeO3 (Pnma): ordered moment 4.64 μB (for Mn, 2.6 K, neutron powder diffraction)."], "structure": {"cell": {"a": 5.269, "b": 8.353, "c": 13.798, "beta": 98.89}, "sites": [["Mn", "4e", 0.0298, 0.2343, 0.2508], ["Mn", "4e", 0.4193, 0.0767, 0.6021], ["Se", "4e", 0.1331, 0.7177, 0.5034], ["Se", "4e", 0.4854, 0.5376, 0.3144], ["O", "4e", 0.0136, 0.2403, 0.8986], ["O", "4e", 0.1157, 0.2474, 0.091], ["O", "4e", 0.2291, 0.0446, 0.7406], ["O", "4e", 0.3087, 0.6082, 0.0016], ["O", "4e", 0.3302, 0.0633, 0.2756], ["O", "4e", 0.3567, 0.7244, 0.322]], "relaxed_in": "r²SCAN+U (U = 1.7 eV on Mn)", "starting_structure": "a measured one from the Crystallography Open Database"}, "ground_state": {"method": "r²SCAN+U", "program": "dft", "energy_above_hull_meV_per_atom": 6, "magnetic_order": "antiferromagnetic"}, "notes_on_the_results": {"notes": ["In the calculated order, spins are opposed in all of the Mn2–Mn2 pairs at 3.32 Å and in all of the Mn1–Mn2 pairs at 3.50 Å. An element's sites are numbered as they come in the structure. The real crystal's pattern can be another.", "It isn't an altermagnet, since an inversion takes one spin's atoms to the other's, which makes the two spins' bands the same at every k-point. Of the orders that were searched, the best altermagnet lies 1.4 meV per Mn higher. That compares the best order of each sort on the structure and k-points of the search's rougher runs, and so leaves out what each gains by relaxing.", "The remaining notes are on the crystal's structure and ground state.", "The crystal lies 6 meV per atom above another structure of this formula, a measured one (COD 7008301) in space group P2_1/c too but with its atoms arranged differently."]}}